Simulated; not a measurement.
{"formula": "AgZnGaTe3", "space_group": "Cm", "property": "quasiparticle band gap", "method": {"name": "G₀W₀ from r²SCAN with the DFT code's correction for the incomplete basis, without phonons or spin–orbit coupling, but for the values that name the coupling", "program": "The DFT code, with the basis correction from", "known_error": "In our tests on 29 compounds of Ag, G₀W₀ from r²SCAN with the basis correction and the self-energy's diagonal alone missed 16 measured band gaps by 0.2 eV on average (by 7% in the median) and by 0.4 at worst, and was too wide in 4 and too narrow in 12. It lay from 0.27 eV below to 0.70 eV above the 13 measured optical gaps, which excitons can lower, and differed from them by 9% in the median. Spin–orbit coupling was included in those tests."}, "notes": ["For the gap with spin–orbit coupling, each band edge is moved as the coupling moves it in r²SCAN.", "Coordinates of k are in the reciprocal axes of the conventional cell."], "caution": "Some of these results are doubtful; see the notes after them.", "structure": {"cell": {"a": 14.475, "b": 4.325, "c": 6.264, "beta": 115.54}, "sites": [["Ag", "2a", 0, 0, 0], ["Zn", "2a", 0.3327, 0, 0.3272], ["Ga", "2a", 0.6645, 0, 0.6748], ["Te", "2a", 0.1719, 0, 0.4286], ["Te", "2a", 0.4971, 0, 0.7254], ["Te", "2a", 0.8269, 0, 0.0819]], "relaxed_in": "r²SCAN+rVV10", "starting_structure": "a calculated one, made by putting other elements into a structure from the Materials Project or the Crystallography Open Database and relaxing it with the learned potential PET-OMat"}, "values": {"band_gap_eV": 1.2, "gap_type": "direct, or nearly so", "valence_top_at": "Γ", "conduction_bottom_at": "Γ", "least_direct_gap_eV": 1.2, "numerical_error_eV": 0.26, "quasiparticle_weight_at_valence_top": 0.75, "quasiparticle_weight_at_conduction_bottom": 0.77, "gap_between_the_same_states_in_r²SCAN_eV": 0.53, "gap_between_the_same_states_with_bare_exchange_eV": 6.2, "band_gap_with_spin_orbit_eV": 1.09, "gap_type_with_spin_orbit": "direct", "least_direct_gap_with_spin_orbit_eV": 1.09}, "ground_state": {"method": "r²SCAN+rVV10", "program": "dft", "energy_above_hull_meV_per_atom": 17, "band_gap_eV": 0.51, "band_gap_with_spin_orbit_eV": 0.4, "magnetic_order": "none"}, "notes_on_the_results": {"notes": ["G₀W₀ starts from r²SCAN without rVV10, whose gap on this structure is 0.53 eV.", "Other k-points, in another valley or along a flat band, lie so near an edge in energy that whether the gap is direct is too close to tell. Taken at face value, the valence band is 0.01 eV lower at the zone-boundary point k = (1, 0, 0) than at Γ.", "On 72 k-points, with the screening and the empty bands cut off at 100 eV, G₀W₀'s gap is an unconverged 1.02 eV between the final edge states. Extrapolating the mesh, from 36 and 72 points, changes that by +0.07 eV. The DFT code's own correction for the incomplete basis, taken from two further runs on that finer mesh, one without it and one with it and with the program's own choice of bands and screening cutoff, changes it by +0.11 eV. The numerical error is about ±0.26 eV, mostly from the basis. The basis's share of that error isn't measured for this crystal, but is taken as 40% of the correction, and at least 0.25 eV.", "The compact d levels of Ag and Zn converge very slowly with the basis in GW, so where they form a band edge, the gap rests on the DFT code's correction for that basis, and may be off by a few tenths of an eV. Its accuracy isn't established for Zn, where the error may be larger.", "As is usual, this G₀W₀ takes only the self-energy's diagonal, and linearises the quasiparticle equation. The weights Z are from the runs without the basis correction.", "The DFT code gives the quasiparticle levels and their correction for the basis, and our own scripts extrapolate them in k-points and interpolate them onto a denser mesh of k-points."]}, "run_times": {"this_property": ["G₀W₀@r²SCAN quasiparticle energies with their ground state (6 atoms, 36 k-points, 448 bands, 100 eV screening cutoff): 51 s on 4 vCPUs (AMD EPYC).", "G₀W₀@r²SCAN quasiparticle energies with their ground state (6 atoms, 72 k-points, 448 bands, 100 eV screening cutoff): 30 s on 16 vCPUs (AMD EPYC).", "r²SCAN+rVV10 single point with band energies, 2 runs (6 atoms, 135 k-points): 12 s (bands at 1 k-point) and 17 s (bands at 27 k-points) on 4 vCPUs (Intel Xeon 6975P-C).", "G₀W₀@r²SCAN quasiparticle energies without the basis correction, with their ground state (6 atoms, 72 k-points, 448 bands, 100 eV screening cutoff): 2.0 min on 4 vCPUs (Intel Xeon).", "G₀W₀@r²SCAN quasiparticle energies with the basis correction, with their ground state (6 atoms, 72 k-points, 278 bands, 100 eV screening cutoff): 2.0 min on 4 vCPUs (Intel Xeon).", "r²SCAN single point, 2 runs (6 atoms): 7 s (48 k-points) and 25 s (192 k-points) on 4 vCPUs (Intel Xeon).", "r²SCAN single point with band energies, 3 runs (6 atoms, 135 k-points): from 11 s (bands at 1 k-point) to 43 s (bands at 204 k-points) on 4 vCPUs (Intel Xeon), summing to 70 s.", "r²SCAN+SOC single point with band energies (6 atoms, 100 k-points, with a search for the band edges over many further k-points): 21 s on 4 vCPUs (AMD EPYC 9R45).", "Together these used 38 vCPU-minutes."]}}